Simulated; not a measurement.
{"formula": "In6IrO12", "space_group": "R-3", "property": "electronic permittivity and Born charges", "method": {"name": "HSE06 perturbation theory, with the ions held, on the structure from r²SCAN, in its magnetic order and averaged over that order's domains", "program": "dft", "known_error": "In our tests of HSE06 on 15 magnetic insulators, beside four in which it gave no value or didn't finish, the electronic permittivity was typically 6% from the measured one, and no crystal's mean error was much over 10%, except in two compounds of Eu, whose values were 20 and 51% too high, but no tested crystal had a moment on a 4d or 5d metal."}, "notes": ["The indices and the reflectance, at normal incidence, hold well below the gap and above the vibrations, and the polarisability is by Clausius and Mossotti's relation. A single permittivity is a mean over directions, and the single index and the reflectance follow from the mean electronic permittivity. The principal indices are listed lowest first, and the birefringence is their spread.", "Tensors have x along a and y in the plane of a and b, and a Born tensor is that of the atom at its site's listed position, with a row for each direction of the field. An element's sites are numbered in the structure's order.", "The structure's stability wasn't tested in HSE06.", "The values leave out spin–orbit coupling.", "The remaining notes are on the crystal's structure and ground state.", "With spin–orbit coupling a gap in r²SCAN is usually too narrow, so it needn't be nearer the real one than the gap without.", "The magnetic orders were compared without spin–orbit coupling, which is strong on Ir, and can change which is lowest.", "r²SCAN can choose the wrong magnetic order, or give one to a crystal that really has none."], "caution": "Some of these results are doubtful; see the notes after them.", "structure": {"cell": {"a": 9.476, "c": 8.977}, "sites": [["In", "18f", 0.0367, 0.2514, 0.6458], ["Ir", "3a", 0, 0, 0], ["O", "18f", 0.0224, 0.2201, 0.3956], ["O", "18f", 0.0252, 0.1834, 0.8849]], "relaxed_in": "r²SCAN", "starting_structure": "a calculated one from the Alexandria database"}, "values": {"electronic_permittivity": 5.62, "refractive_index": 2.37, "principal_refractive_indices": [2.269, 2.419, 2.419], "birefringence": 0.15, "reflectance_below_the_gap": 0.165, "electronic_polarisability_Å3_per_formula_unit": 33.7, "electronic_permittivity_tensor": [[5.85, 0, 0], [0, 5.85, 0], [0, 0, 5.15]], "born_charges_e": [{"site": "In", "mean": 3.75, "tensor": [[3.33, 0.49, 0.13], [0.38, 4.26, -0.71], [-0.18, 0.05, 3.67]]}, {"site": "Ir", "mean": 7.88, "tensor": [[8.5, -0.13, 0], [0.13, 8.5, 0], [0, 0, 6.63]]}, {"site": "O1", "mean": -2.37, "tensor": [[-2.62, -0.23, -0.21], [-0.05, -2.31, -0.13], [0.08, -0.26, -2.18]]}, {"site": "O2", "mean": -2.69, "tensor": [[-1.96, 1.01, -0.39], [0.9, -3.53, 1.18], [-0.59, 1.53, -2.59]]}]}, "ground_state": {"method": "r²SCAN", "program": "dft", "energy_above_hull_meV_per_atom": 22, "magnetic_order": "antiferromagnetic"}, "notes_on_the_results": {"notes": ["Where the gap without exact exchange is narrow or closed, as it is here, HSE06's electronic permittivity can be far off.", "The remaining notes are on the crystal's structure and ground state.", "The ground state's band edges weren't searched for again with spin–orbit coupling, so its gap with that may be too wide.", "Without a U, the gap in r²SCAN of a compound with moments on an open d shell can be several times too narrow."]}, "run_times": {"this_property": ["HSE06 single point (38 atoms, 24 k-points, spin-polarised): 1.9 min on 16 vCPUs (AMD EPYC).", "HSE06 DFPT permittivity and Born charges with their ground state (38 atoms, 24 k-points, spin-polarised): 92 min on 32 vCPUs (AMD EPYC).", "Together these used 49 vCPU-hours."]}}